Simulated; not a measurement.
{"formula": "La3Zn4Sn4", "space_group": "C2/m", "property": "relaxed structure and formation energy", "method": {"name": "r²SCAN", "program": "dft", "known_error": "On alloys and other crystals with few anions or none in our tests, it missed measured formation enthalpies by 0.05 eV per atom and volumes by 1.5% on average. Its competing phases and elements may have used any of our builds. Put on one zero, their energies agreed within 0.13 meV per atom in nine of ten, but about one magnetic run in fifty ended in another state."}, "notes": ["The values with spin–orbit coupling rest on a further run, with no atom moved. All the others leave it out.", "The hull is built from a list of measured and predicted phases of these elements, in the same method. Most of those were relaxed by a learned potential and then loosely by DFT, which in a few left the potential's cell as it was.", "The states at the Fermi level are averaged over about 0.1 eV.", "A label such as La1 counts that element's sites, in the structure's order.", "The formation energy is relative to double hcp La, hcp Zn and grey Sn.", "Our list of phases has no other structure of this formula, so none was compared.", "r²SCAN puts grey tin, the reference for Sn, about 0.1 eV per atom too far below white tin, the metal (against the real difference in Mehl et al., arXiv:2010.07168). So a metal's formation energy can be about 0.1 eV too high for each Sn atom, as our fit to measured intermetallics also finds, with a wide scatter. That changes its energy above the hull only where elemental Sn is a competing phase."], "values": {"formation_energy_eV_per_atom": -0.615, "energy_above_hull_meV_per_atom": 28, "cohesive_energy_eV_per_atom": 3.41, "band_gap_eV": 0.0, "states_at_fermi_level_per_eV_per_atom": 0.31, "unenhanced_sommerfeld_coefficient_mJ_per_K2_per_mol_of_atoms": 0.74, "density_g_per_cm3": 6.96, "volume_Å3_per_atom": 25.0, "magnetic_order": "none", "formation_energy_with_spin_orbit_eV_per_atom": -0.618, "band_gap_with_spin_orbit_eV": 0.0, "states_at_fermi_level_with_spin_orbit_per_eV_per_atom": 0.3, "dimensions_of_bonding": 3, "is_polar": false, "nearest_neighbours_Å": {"Zn–Sn": 2.63, "La–Zn": 3.11}, "neighbours": {"La1": "4 Zn (2 at 3.11 and 2 at 3.74 Å) and 8 Sn (4 at 3.36 and 4 at 3.66 Å)", "La2": "6 Zn at 3.19 to 3.65 Å and 6 Sn at 3.33 to 3.53 Å [1 more Sn at 4.23 Å]", "Zn1": "3 Sn (2 at 2.63 and 1 at 2.65 Å) and 4 La (1 at 3.11, 2 at 3.19 and 1 at 3.74 Å)", "Zn2": "4 Sn at 2.75 Å, 4 Zn (2 at 3.04 and 2 at 3.40 Å) and 4 La (1 at 3.39, 2 at 3.53 and 1 at 3.65 Å)", "Sn1": "5 Zn (1 at 2.65 and 4 at 2.75 Å) and 4 La (2 at 3.38 and 2 at 3.45 Å)", "Sn2": "2 Zn at 2.63 Å, 1 Sn at 2.85 Å and 6 La at 3.33 to 3.66 Å"}, "lowest_mixture_of_other_formulas": [{"formula": "LaZnSn", "space_group": "P6_3/mmc", "share_of_atoms": 0.657, "formation_energy_eV_per_atom": -0.77, "structure_is_from": "the Materials Project"}, {"formula": "La2Zn3Sn6", "space_group": "Cmcm", "share_of_atoms": 0.265, "formation_energy_eV_per_atom": -0.445, "structure_is_by_analogy": true}, {"formula": "LaZn13", "space_group": "Fm-3c", "share_of_atoms": 0.078, "formation_energy_eV_per_atom": -0.249, "structure_is_from": "the Materials Project"}], "energy_above_that_mixture_meV_per_atom": 28}, "structure": {"cell": {"a": 27.044, "b": 4.539, "c": 4.546, "beta": 99.66}, "sites": [["La", "2a", 0, 0, 0], ["La", "4i", 0.3509, 0, 0.8354], ["Zn", "4i", 0.0954, 0, 0.4906], ["Zn", "4i", 0.2503, 0, 0.2783], ["Sn", "4i", 0.1923, 0, 0.72], ["Sn", "4i", 0.4472, 0, 0.3976]], "relaxed_in": "r²SCAN", "before_relaxation": {"source": "a calculated one from the Alexandria database", "space_group": "P-1", "cell": {"a": 4.518, "b": 4.578, "c": 13.807, "alpha": 99.37, "beta": 99.06, "gamma": 90.04}, "sites": [["La", "1a", 0, 0, 0], ["La", "2i", 0.1653, 0.6453, 0.299], ["Zn", "2i", 0.2746, 0.2581, 0.5014], ["Zn", "2i", 0.4757, 0.0926, 0.1893], ["Sn", "2i", 0.2822, 0.816, 0.6175], ["Sn", "2i", 0.3926, 0.4487, 0.8945]]}}, "notes_on_the_results": {"notes": ["DFT reaches this structure both by itself and after a learned potential has taken the relaxation's first steps. No distortion of lower symmetry was looked for, except any that an order of spins or orbitals brings, so the crystal may be unstable against one.", "The crystal's relaxation began in space group P-1 with 11 atoms in the primitive cell, and ended within 0.03 Å of the higher symmetry of space group C2/m.", "No lower state came from starting with parallel spins."]}, "run_times": {"relaxation_and_ground_state": ["The learned potential PET-MAD, first guess at the structure, which DFT may not use (11 atoms): 15 s on 4 vCPUs (AMD EPYC).", "r²SCAN single point (11 atoms, 50 k-points, spin-polarised): 25 s on 4 vCPUs (AMD EPYC).", "r²SCAN single point, 4 runs (11 atoms): from 10 s (50 k-points, spin-polarised) to 19 s (144 k-points, spin-polarised, light settings) on 16 vCPUs (AMD EPYC), summing to 54 s.", "r²SCAN relaxation, 3 runs (11 atoms): from 11 s (60 k-points, 4 steps) to 45 s (384 k-points, 4 steps) on 16 vCPUs (AMD EPYC), summing to 85 s.", "r²SCAN single point with band energies (11 atoms, 196 k-points, bands at 404 k-points): 31 s on 16 vCPUs (AMD EPYC).", "r²SCAN single point with density of states (11 atoms, 84 k-points, 672-point k-mesh for the density of states): 22 s on 16 vCPUs (AMD EPYC).", "r²SCAN+SOC single point with density of states (11 atoms, 84 k-points, 672-point k-mesh for the density of states): 1.7 min on 16 vCPUs (AMD EPYC).", "Together these used 81 vCPU-minutes."]}}